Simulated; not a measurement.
{"formula": "NaCu3TiSe4", "space_group": "P-43m", "property": "Bader charges", "method": {"name": "r²SCAN, with Bader's analysis of the density", "program": "our DFT code", "known_error": "In our tests on over 100 crystals, our DFT code's and VASP's mean charges of an element differed by 0.01 e in the median, and by about 0.3 e at most, in perchlorates, where our DFT code's match a calculation with all the electrons."}, "notes": ["A Bader charge is not an oxidation state: in a salt it's usually smaller, and in an alloy it also counts how the atoms share the space.", "Our own script averages the atoms' charges, and gives any maximum of the density on a bond between two like atoms of a non-metal or metalloid to those atoms.", "The remaining notes are on the crystal's structure and ground state.", "r²SCAN puts Cu's and Ag's filled d levels too high, so such a compound's gap is typically 0.6 to 1.1 eV too narrow, and can close."], "structure": {"cell": {"a": 5.859}, "sites": [["Na", "1a", 0, 0, 0], ["Cu", "3c", 0, 0.5, 0.5], ["Ti", "1b", 0.5, 0.5, 0.5], ["Se", "4e", 0.2661, 0.2661, 0.2661]], "relaxed_in": "r²SCAN", "starting_structure": "a calculated one from the Materials Project"}, "values": {"mean_charges_e": {"Na": 0.85, "Cu": 0.38, "Ti": 1.6, "Se": -0.9}, "mean_basin_volumes_Å3": {"Na": 9.6, "Cu": 16.4, "Ti": 10.1, "Se": 33.1}}, "ground_state": {"method": "r²SCAN", "program": "our DFT code", "energy_above_hull_meV_per_atom": 0, "magnetic_order": "none"}, "run_times": {"this_property": ["Our DFT code, r²SCAN single point with Bader charges (9 atoms, 256 k-points): 24 s on 4 vCPUs (Intel Xeon)."]}}